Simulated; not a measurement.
{"formula": "Y2Pd5Pt", "space_group": "Pbam", "property": "optical response and colour of a metal", "method": {"name": "r²SCAN", "program": "dft", "known_error": "In our tests on 21 metals, its reflectance near 633 nm missed the measured one by 4 percentage points in the median, but by 19 to 28 in copper, TiN and AuAl₂, and in an earlier test by 38 in VN."}, "notes": ["The spectrum is that of independent particles, without local fields or spin–orbit coupling. The free electrons' damping isn't calculated, but taken as 0.1 eV. The transitions between bands are smeared by 0.1 eV, and their lifetimes, which would smooth peaks and dips, are left out.", "A reflectance is a flat surface's at normal incidence, and the colour is that of its mirror reflection in daylight. They and ε are means over polarisations. The film is free-standing and has that mean ε, and the sunlight is AM1.5G. The sphere is far smaller than the wavelength, and a value for a range is a mean over photon energy.", "The lowest plasmon is taken as the first energy at which ε₁ rises through zero with an ε₂ under 2, or under 5 if that zero is sharp. The strongest peak of energy loss can lie far higher."], "structure": {"cell": {"a": 5.791, "b": 11.587, "c": 4.097}, "sites": [["Y", "4g", 0.2506, 0.1246, 0], ["Pd", "2b", 0, 0, 0.5], ["Pd", "4g", 0.2499, 0.3748, 0], ["Pd", "4h", -0.0002, 0.7495, 0.5], ["Pt", "2d", 0, 0.5, 0.5]], "relaxed_in": "r²SCAN", "starting_structure": "a calculated one from the Alexandria database"}, "values": {"unscreened_plasma_energy_of_free_electrons_eV": 4.48, "least_unscreened_plasma_energy_over_polarisations_eV": 4.25, "polarisation_of_plasmon_and_onset": "none, as they are those of the mean ε", "lowest_plasmon_eV": 0.97, "interband_onset_eV": null, "width_of_clear_window_above_plasmon_eV": 0.0, "reflectance_percent": {"450 nm": 59, "550 nm": 51, "633 nm": 45, "650 nm": 44}, "permittivity_at_633_nm": {"ε1": 18, "ε2": 14}, "interband_ε2": {"0.5 eV": 6.4, "0.75 eV": 3.0, "1 eV": 2.2, "1.25 eV": 12, "1.5 eV": 11, "2 eV": 15, "3 eV": 21, "5 eV": 10}, "colour_CIELAB": {"L*": 77, "a*": -2, "b*": -8, "C*": 8}, "sunlight_absorbed_by_an_opaque_piece_percent": 50, "daylight_through_a_10_nm_film_percent": 18, "width_of_hyperbolic_range_eV": 0.0, "absorption_of_a_small_sphere_in_water_um2_per_um3": {"400 to 700 nm": 8.1, "700 to 1350 nm": 6.1}, "mean_interband_ε2_from_800_to_2500_nm": 6.6}, "ground_state": {"method": "r²SCAN", "program": "dft", "energy_above_hull_meV_per_atom": 2, "magnetic_order": "none"}, "notes_on_the_results": {"notes": ["The free electrons' plasma energy is 4.48 eV (4.6 along a, 4.5 along b and 4.3 along c). With the transitions between bands, the lowest plasmon lies at 0.97 eV, where the mean ε₁ rises through zero and ε₂, with the free electrons' part, is 4.2. With such a loss a zero counts only if its width is under a fifth of its energy, and this one's width is 0.11 eV, which depends on the assumed damping. By axis, the lowest plasmons are: 0.97 eV along a, 0.98 eV along b and 0.97 eV along c.", "Up to 8 eV, the mean ε₂ of the transitions between bands has local peaks of 30 at 2.6 eV and 14 at 4.4 eV. It is already over 1 at 0.3 eV, the lowest energy that is looked at, so no onset is given. It is over 1 at the plasmon, so no clear window, in which it would stay under 1, opens there.", "Between 0.5 and 5 eV, a small sphere of it in water absorbs with its most prominent peak at 0.93 eV, where its cross-section for each volume is 22 μm² per μm³ and ε is −2.9 + 3.9i for the polarisation that absorbs most. By 5 eV that cross-section has risen further, to 51. The sphere's plasmon needs ε₁ near −3.5 and a small ε₂.", "From 3.83 eV to 3.98 eV, ε₁ is negative for one polarisation and positive for another, and that is the widest of several such stretches. But to count as hyperbolic it has to be larger in size than ε₂ in both, and no such range is 0.05 eV wide. Within that stretch it comes nearest at 3.89 eV, where ε is −1.1 + 9.5i along a, −0.94 + 9.5i along b and 0.97 + 8.9i along c."]}, "run_times": {"this_property": ["r²SCAN single point with independent-particle optics (16 atoms, 216 k-points, 294 bands, k·p interpolation between the k-points): 7.8 min on 4 vCPUs (Intel Xeon)."]}}